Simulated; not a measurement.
{"formula": "CeCo2Si2", "space_group": "I4/mmm", "property": "orbital make-up of the electronic states", "method": {"name": "r²SCAN, with Löwdin's projections of the states", "program": "our DFT code", "known_error": "In our tests on 61 crystals, our DFT code and VASP agreed within 0.05 eV on a centre and 1 point on a share nine times in ten, but another choice of orbitals often changes a share by 10 to 60% of itself, and typically moves a centre by 0.1 eV, or by 0.3 for an early metal's d and 0.7 for a metal's p."}, "notes": ["Our DFT code projects the states on free atoms' orbitals, made orthogonal by Löwdin's method, and our own script averages over energy, so counts and shares are approximate.", "A shell's centre is the mean energy of the middle 80% of its filled states, over all its element's atoms, and its marks are the means around their 10% and 90% points. Its count includes its share of the bonds, so a formally empty shell has one too.", "Energies are from the Fermi level, and states are counted down to −12 eV, or −17 for Ce 5d and Si 3p. A shell may have gaps between its marks, so its centre is a mean and needn't be a level. Weight in a distant band can pull a mark far out, and the centre too.", "Densities of states are of both spins, and are converged to about 5%, except beside narrow peaks and in dips. Those at the Fermi level are averaged over about 0.1 eV, so beside a steep edge they take in its tail.", "The rest of the states lies in shells that aren't named, such as most elements' outer s, or in no orbital, as between the atoms. Most metals' empty p shells aren't projected on, so their neighbours' counts and shares take in part of that weight.", "The d shell of Ce is wide enough to take in part of the neighbours' states, so its weight in the filled states and at the Fermi level can be too high.", "These states are calculated without spin–orbit coupling, which would split Ce 4f.", "The remaining notes are on the crystal's structure and ground state.", "r²SCAN leaves the 4f electron of trivalent Ce at the Fermi level, which can make an insulator a metal. A partly filled 4f shell has several states in r²SCAN, and a calculation can end in one that is up to 0.1 eV per atom above the lowest.", "r²SCAN can give a metal moments that are too large, or that the real one lacks, and can choose the wrong order."], "caution": "The crystal's structure or ground state is in some doubt; see the notes after the results.", "structure": {"cell": {"a": 4.011, "c": 9.487}, "sites": [["Ce", "2a", 0, 0, 0], ["Co", "4d", 0, 0.5, 0.25], ["Si", "4e", 0, 0, 0.3648]], "relaxed_in": "r²SCAN", "starting_structure": "a measured one from the Crystallography Open Database"}, "values": {"filled_shells": {"Ce 5d": {"electrons_per_atom": 2.6, "centre_eV": -2.8, "lower_mark_eV": -8.0, "upper_mark_eV": -0.4}, "Ce 4f": {"electrons_per_atom": 1.0, "centre_eV": -0.59, "lower_mark_eV": -2.6, "upper_mark_eV": -0.1}, "Co 3d": {"electrons_per_atom": 7.9, "centre_eV": -1.92, "lower_mark_eV": -3.6, "upper_mark_eV": -0.7}, "Si 3p": {"electrons_per_atom": 2.9, "centre_eV": -3.26, "lower_mark_eV": -5.7, "upper_mark_eV": -1.0}}, "states_at_the_fermi_level_per_eV_per_atom": 0.87, "mean_states_per_eV_per_atom_in_ranges_from_the_fermi_level": {"−1.5 to 0 eV": 1.22, "−0.3 to 0 eV": 1.06, "0 to 0.3 eV": 0.53, "0 to 1.5 eV": 1.98}, "shares_at_the_fermi_level_percent": {"Ce 4f": 33, "Co 3d": 31, "Ce 5d": 14, "Si 3p": 14, "the rest": 7}, "states_at_the_fermi_level_per_eV_per_atom_of_its_element": {"Ce 5d": 0.63, "Ce 4f": 1.43, "Co 3d": 0.68, "Si 3p": 0.31}}, "ground_state": {"method": "r²SCAN", "program": "our DFT code", "energy_above_hull_meV_per_atom": 0, "magnetic_order": "ferrimagnetic"}, "notes_on_the_results": {"notes": ["Within 1.5 eV of the Fermi level the density of states, per eV and atom and averaged over about 0.1 eV, is highest (4.21) at +1.15 eV. It stays above half of that from +0.98 to +1.43 eV. Within 1.5 eV of the Fermi level it is lowest (0.45) at +0.20 eV.", "The remaining notes are on the crystal's structure and ground state.", "Learned potentials relaxed some other structures of this formula and put them higher, and DFT didn't calculate them, so one may still be lower."]}, "run_times": {"this_property": ["Our DFT code, r²SCAN single point with density of states (5 atoms, 10×10×10 k-mesh, 18×18×18 k-mesh for the density of states, spin-polarised): 25 s on 16 vCPUs (AMD EPYC)."]}}